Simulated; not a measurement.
{"formula": "CaBiTiO5", "space_group": "P2_1/c", "property": "band gap", "method": {"name": "HSE06, without phonons or spin–orbit coupling, but for the values that name the coupling", "program": "dft", "known_error": "In our tests HSE06 closed several narrow gaps, of up to 0.3 eV, and an optical one of 0.75 eV. A zero can also be false where the real crystal has a lower symmetry."}, "notes": ["The calculation keeps the crystal's symmetry, so it could miss a gap that needs orbitals or charges to order, or atoms to pair."], "caution": "The crystal's structure or ground state is in some doubt; see the notes after the results.", "structure": {"cell": {"a": 5.802, "b": 10.778, "c": 8.561, "beta": 107.77}, "sites": [["Ca", "4e", 0.0332, 0.0978, 0.1758], ["Bi", "4e", 0.4747, 0.1017, 0.8448], ["Ti", "4e", 0.3774, 0.6188, 0.053], ["O", "4e", 0.2164, 0.7336, 0.5077], ["O", "4e", 0.2263, 0.5373, 0.1818], ["O", "4e", 0.2775, 0.036, 0.0101], ["O", "4e", 0.3367, 0.2071, 0.3426], ["O", "4e", 0.352, 0.541, 0.853]], "relaxed_in": "r²SCAN", "starting_structure": "a calculated one from the Materials Project"}, "values": {"band_gap_eV": 0.0, "band_gap_with_spin_orbit_eV": 0.0}, "ground_state": {"method": "r²SCAN", "program": "dft", "energy_above_hull_meV_per_atom": 137, "band_gap_eV": 0.0, "band_gap_with_spin_orbit_eV": 0.0, "magnetic_order": "none"}, "notes_on_the_results": {"notes": ["When HSE06 is made self-consistent with spin–orbit coupling, there is still no gap.", "The remaining notes are on the crystal's structure and ground state.", "Learned potentials relaxed some other structures of this formula and put them higher, and DFT didn't calculate them, so one may still be lower.", "The ground state's Fermi level lies about 0.5 eV above a gap of about 0.9 eV, with 4 electrons between them for every 32 atoms, and about 0.6 eV below a gap of about 2.7 eV, with 4 holes between them for every 32 atoms."]}, "run_times": {"this_property": ["HSE06 single point with band energies (32 atoms, 45 k-points, bands at 13 k-points): 55 s on 32 vCPUs (AMD EPYC).", "HSE06 single point (32 atoms, 45 k-points): 56 s on 32 vCPUs (Intel Xeon).", "r²SCAN+SOC single point with band energies (32 atoms, 60 k-points, with a search for the band edges over many further k-points): 1.9 min on 16 vCPUs (AMD EPYC).", "HSE06+SOC single point with band energies (32 atoms, 45 k-points, bands at 3 k-points): 21 min on 8 vCPUs (AMD EPYC).", "Together these used 4.3 vCPU-hours."]}}